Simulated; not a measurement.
{"formula": "Ba2TmCu3O6", "space_group": "P4/mmm", "property": "effective masses", "method": {"name": "r²SCAN without spin–orbit coupling or phonons, as the bare bands' conductivity masses, averaged over each edge's carriers at 300 K", "program": "Our DFT code and BoltzTraP2 26.3.1", "known_error": "We have no test on magnets or on bands as narrow as its holes', whose masses depend strongly on the functional, and whose real carriers often hop as small polarons."}, "notes": ["A carrier's mass is the harmonic mean over directions.", "The distance to the next band is the least at one k-point, among the states within 0.1 eV of the edge.", "Real 4f levels, which are left out, can lie within the gap, and then take the place of a band edge.", "The moments are held in their order, which a real crystal may have lost at 300 K. Another order, even of nearly the same energy, can halve or double a heavy mass.", "Values are capped at 50 mₑ. A heavier mass is only rough, and the interpolation's noise can make it far too light.", "The remaining notes are on the crystal's structure and ground state.", "Tm is calculated as trivalent, with its 4f electrons held in the core, so their moment and levels are left out. Its PAW file is pslibrary's, regenerated with an added f projector that was set by agreement with VASP.", "Tm's empty 4f level may really lie below the conduction band, and narrow the gap.", "r²SCAN can choose the wrong magnetic order, or give one to a crystal that really has none."], "caution": "Some of these results are doubtful; see the notes after them.", "structure": {"cell": {"a": 3.826, "c": 11.885}, "sites": [["Ba", "2g", 0, 0, 0.3048], ["Tm", "1a", 0, 0, 0], ["Cu", "1d", 0.5, 0.5, 0.5], ["Cu", "2h", 0.5, 0.5, 0.1313], ["O", "2h", 0.5, 0.5, 0.3487], ["O", "4i", 0, 0.5, 0.1171]], "relaxed_in": "r²SCAN", "starting_structure": "a calculated one from the Open Quantum Materials Database"}, "values": {"electron_mass_mₑ": 1.0, "electron_masses_by_direction_mₑ": {"in the ab plane": 0.68, "along c": 27}, "electron_density_of_states_mass_mₑ": 2.4, "effective_density_of_conduction_states_at_300_K_per_cm3": 9.2e+19, "distance_to_the_next_conduction_band_of_its_spin_eV": 0.0, "hole_mass_mₑ": 3.1, "hole_masses_by_direction_mₑ": {"in the ab plane": 2.1, "along c": "over 50"}, "hole_density_of_states_mass_mₑ": 9.1, "effective_density_of_valence_states_at_300_K_per_cm3": 6.9e+20, "distance_to_the_next_valence_band_of_its_spin_eV": 0.0}, "ground_state": {"method": "r²SCAN", "program": "our DFT code", "energy_above_hull_meV_per_atom": 0, "magnetic_order_without_4f_moments": "antiferromagnetic"}, "notes_on_the_results": {"notes": ["Two bands of one spin meet at the conduction bottom.", "Holes: 2.09 mₑ in the ab plane and 1500 along c, with a harmonic mean of 3.13. Their density-of-states mass, with all bands and valleys, is 9.08 mₑ. Two bands of one spin meet at the edge.", "The gap of these bands, 0.21 eV, is well under HSE06's, 2.43, but HSE06 can overstate the gaps of such compounds, so either may be the nearer.", "The magnetic cell is twice as large as the crystal's primitive cell. That folds the bands, so the next band can be the same one, brought from another wavevector.", "The remaining notes are on the crystal's structure and ground state.", "Without a U, the gap in r²SCAN of a compound with moments on an open d shell can be several times too narrow."]}, "run_times": {"this_property": ["Our DFT code, r²SCAN single point with band energies, 7 runs (24 atoms, 100 k-points, spin-polarised): from 16 s (bands at 2 k-points) to 70 s (bands at 320 k-points) on 16 vCPUs (AMD EPYC), summing to 5.5 min.", "BoltzTraP2, band interpolation and Boltzmann transport (24 atoms, 16 bands, 484 irreducible k-points): 14 s on 4 vCPUs (AMD EPYC).", "Together these used 88 vCPU-minutes."]}}